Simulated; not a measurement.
{"formula": "BaPd4B", "space_group": "P6/mmm", "property": "plasma frequency and Fermi velocity", "method": {"name": "r²SCAN", "program": "The DFT code and BoltzTraP2 26.3.1", "known_error": "In our tests on 28 metals, its plasma frequencies missed the measured ones by 13% in the median and were mostly too high, most of all in the magnets Fe and FeSn, at 1.7 and 2.6 times the measured."}, "notes": ["BoltzTraP2 interpolated the bands from 210 irreducible k-points. The sums over the Fermi surface are at 300 K, without spin–orbit coupling. The plasma frequency is Drude's, unscreened. All electrons are taken to have one mean free path λ, which isn't calculated. Correlations that make electrons heavier are left out."], "caution": "The crystal's structure or ground state is in some doubt; see the notes after the results.", "structure": {"cell": {"a": 5.645, "c": 7.528}, "sites": [["Ba", "1a", 0, 0, 0], ["Ba", "1b", 0, 0, 0.5], ["Pd", "2c", "1/3", "2/3", 0], ["Pd", "6i", 0.5, 0, 0.3058], ["B", "2d", "1/3", "2/3", 0.5]], "relaxed_in": "r²SCAN", "starting_structure": "a calculated one from the Open Quantum Materials Database"}, "values": {"plasma_frequency_eV": 3.26, "rms_fermi_velocity_1e5_m_per_s": 5.41, "resistivity_times_mean_free_path_1e-16_ohm_m2": 26.7, "lowest_plasma_frequency_eV": 3.14, "highest_plasma_frequency_eV": 3.49, "resistivity_times_mean_free_path_along_best_axis_1e-16_ohm_m2": 24.2, "resistivity_times_mean_free_path_along_worst_axis_1e-16_ohm_m2": 28.1}, "ground_state": {"method": "r²SCAN", "program": "dft", "energy_above_hull_meV_per_atom": 12, "magnetic_order": "none"}, "notes_on_the_results": {"notes": ["The plasma frequency is 3.14 eV in the ab plane and 3.49 along c, with a root mean square of 3.26. On their own k-mesh, these sums have 0.24 states per eV and atom at the Fermi level.", "The resistivity times λ is 28.1 × 10⁻¹⁶ Ω m² in the ab plane and 24.2 along c, with a harmonic mean of 26.7.", "The remaining notes are on the crystal's structure and ground state.", "The crystal lies 12 meV per atom above another structure of this formula, one from the Materials Project in space group Pnma."]}, "run_times": {"this_property": ["r²SCAN single point with band energies (12 atoms, 294 k-points, bands at 40 k-points): 16 s on 4 vCPUs (AMD EPYC).", "r²SCAN single point with band energies, 4 runs (12 atoms, 294 k-points): from 9 s (bands at 95 k-points) to 27 s (bands at 320 k-points) on 16 vCPUs (AMD EPYC), summing to 67 s.", "BoltzTraP2, band interpolation and Boltzmann transport, 3 runs (12 atoms, 4 bands): from 3 s (210 irreducible k-points) to 4 s (95 irreducible k-points) on 4 vCPUs (AMD EPYC), summing to 11 s.", "Together these used 20 vCPU-minutes."]}}